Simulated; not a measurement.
{"formula": "NaTl3Ce2Se6", "space_group": "C2/m", "property": "electric field gradients and quadrupole couplings", "method": {"name": "r²SCAN+rVV10", "program": "dft", "known_error": "In our tests on 74 crystals, 83 quadrupole couplings of various elements lay typically 10% from the measured ones, and within 25% four times in five, though small ones can be far off."}, "notes": ["The gradients are for atoms at rest. Vzz is the tensor's principal value of largest size. A coupling is the size of eQVzz/h, for the isotope's tabulated quadrupole moment Q (Stone, IAEA, INDC(NDS)-0833, 2021). A site's number counts its element's sites in the structure's order.", "Spin–orbit coupling is left out, which can move the gradients at and beside Tl and Ce. In our tests it moved some heavy elements' by next to nothing, and Bi's in Bi₂Se₃ by over half.", "We haven't compared a gradient at Tl1 and Tl2 with measurement, so the known error doesn't cover it.", "The remaining notes are on the crystal's structure and ground state.", "r²SCAN leaves the 4f electron of trivalent Ce at the Fermi level, which can make an insulator a metal. A partly filled 4f shell has several states in r²SCAN, and a calculation can end in one that is up to 0.1 eV per atom above the lowest.", "Without spin–orbit coupling, a narrow gap in r²SCAN+rVV10 of a compound of Sb, Te, Hg or Tl can be too wide as well as too narrow."], "caution": "Some of these results are doubtful; see the notes after them.", "values": {"sites": {"Na": {"Vzz_1e21_V_per_m2": 0.27, "asymmetry": 0.96, "Vzz_axis": "at 72° to its shortest bond (to Se)", "isotope": "23Na", "quadrupole_coupling_size_MHz": 0.673, "highest_NQR_line_MHz": 0.385}, "Tl1": {"Vzz_1e21_V_per_m2": -10.3, "asymmetry": 0.07}, "Tl2": {"Vzz_1e21_V_per_m2": -6.26, "asymmetry": 0.81}, "Ce": {"Vzz_1e21_V_per_m2": null}, "Se1": {"Vzz_1e21_V_per_m2": 4.11, "asymmetry": 0.53}, "Se2": {"Vzz_1e21_V_per_m2": 4.01, "asymmetry": 0.67}}}, "structure": {"cell": {"a": 7.332, "b": 12.661, "c": 7.937, "beta": 107.54}, "sites": [["Na", "2a", 0, 0, 0], ["Tl", "2d", 0, 0.5, 0.5], ["Tl", "4h", 0, 0.1583, 0.5], ["Ce", "4g", 0, 0.3323, 0], ["Se", "4i", 0.2846, 0, 0.7968], ["Se", "8j", 0.2493, 0.1778, 0.2152]], "relaxed_in": "r²SCAN+rVV10", "starting_structure": "a calculated one from the Alexandria database"}, "ground_state": {"method": "r²SCAN+rVV10", "program": "dft", "energy_above_hull_meV_per_atom": 6, "magnetic_order": "none"}, "notes_on_the_results": {"notes": ["In 10²¹ V/m², Vzz comes out as +2.31 (asymmetry 0.07) at Ce. That isn't given as a value, since the f shell may be partly filled, and this calculation can't be relied on for which of its orbitals are filled.", "Where the asymmetry is near 1, Vzz's sign and axis say little.", "The remaining notes are on the crystal's structure and ground state.", "Its Ce comes out tetravalent, with no moment, which is doubtful in a compound without N, O, F or Cl: in our tests Ce was trivalent in all 30 such compounds that had a gap and a measured structure, though most of their formulas ask for that. So the real crystal, if it exists, may have moments on Ce, and then a narrower gap or none, whatever the method's usual error."]}, "run_times": {"this_property": ["r²SCAN+rVV10 single point with electric field gradients (12 atoms, 5×5×5 k-mesh): 43 s on 16 vCPUs (Intel Xeon)."]}}